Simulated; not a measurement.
{"formula": "Ti4Pd5Al", "space_group": "Pmmm", "property": "orbital make-up of the electronic states", "method": {"name": "r²SCAN, with Löwdin's projections of the states", "program": "our DFT code", "known_error": "In our tests on 61 crystals, our DFT code and VASP agreed within 0.05 eV on a centre and 1 point on a share nine times in ten, but another choice of orbitals often changes a share by 10 to 60% of itself, and typically moves a centre by 0.1 eV, or by 0.3 for an early metal's d and 0.7 for a metal's p."}, "notes": ["Our DFT code projects the states on free atoms' orbitals, made orthogonal by Löwdin's method, and our own script averages over energy, so counts and shares are approximate.", "A shell's centre is the mean energy of the middle 80% of its filled states, over all its element's atoms, and its marks are the means around their 10% and 90% points. Its count includes its share of the bonds, so a formally empty shell has one too.", "Energies are from the Fermi level, and states are counted down to −12 eV, or −17 for Ti 3d and Al 3p. A shell may have gaps between its marks, so its centre is a mean and needn't be a level. Weight in a distant band can pull a mark far out, and the centre too.", "Densities of states are of both spins, and are converged to about 5%, except beside narrow peaks and in dips. Those at the Fermi level are averaged over about 0.1 eV, so beside a steep edge they take in its tail.", "The rest of the states lies in shells that aren't named, such as most elements' outer s, or in no orbital, as between the atoms. Most metals' empty p shells aren't projected on, so their neighbours' counts and shares take in part of that weight.", "The remaining notes are on the crystal's structure and ground state.", "r²SCAN can give a metal moments that are too large, or that the real one lacks, and can choose the wrong order."], "values": {"filled_shells": {"Ti 3d": {"electrons_per_atom": 2.8, "centre_eV": -1.85, "lower_mark_eV": -4.8, "upper_mark_eV": -0.2}, "Pd 4d": {"electrons_per_atom": 9.2, "centre_eV": -3.91, "lower_mark_eV": -5.2, "upper_mark_eV": -2.3}, "Al 3p": {"electrons_per_atom": 2.3, "centre_eV": -3.71, "lower_mark_eV": -6.9, "upper_mark_eV": -0.6}}, "states_at_the_fermi_level_per_eV_per_atom": 0.67, "mean_states_per_eV_per_atom_in_ranges_from_the_fermi_level": {"−1.5 to 0 eV": 0.7, "−0.3 to 0 eV": 0.72, "0 to 0.3 eV": 0.69, "0 to 1.5 eV": 0.9}, "shares_at_the_fermi_level_percent": {"Ti 3d": 64, "Pd 4d": 18, "Al 3p": 6, "the rest": 12}, "states_at_the_fermi_level_per_eV_per_atom_of_its_element": {"Ti 3d": 1.08, "Pd 4d": 0.24, "Al 3p": 0.38}}, "structure": {"cell": {"a": 2.848, "b": 3.793, "c": 14.119}, "sites": [["Ti", "2q", 0, 0, 0.101], ["Ti", "2q", 0, 0, 0.2976], ["Pd", "1f", 0.5, 0.5, 0], ["Pd", "2t", 0.5, 0.5, 0.2011], ["Pd", "2t", 0.5, 0.5, 0.4025], ["Al", "1c", 0, 0, 0.5]], "relaxed_in": "r²SCAN", "starting_structure": "a calculated one from the Alexandria database"}, "ground_state": {"method": "r²SCAN", "program": "our DFT code", "energy_above_hull_meV_per_atom": 43, "magnetic_order": "antiferromagnetic"}, "notes_on_the_results": {"notes": ["Within 1.5 eV of the Fermi level the density of states, per eV and atom and averaged over about 0.1 eV, is highest (1.20) at +1.05 eV. Within 1.5 eV of the Fermi level it is lowest (0.47) at the lower end of that range.", "The remaining notes are on the crystal's structure and ground state.", "The crystal's relaxation began in space group P4/mmm with 10 atoms in the primitive cell, and didn't keep that symmetry."]}, "run_times": {"this_property": ["Our DFT code, r²SCAN single point with density of states (20 atoms, 300 k-points, 1,863-point k-mesh for the density of states, spin-polarised): 2.2 min on 16 vCPUs (AMD EPYC)."]}}